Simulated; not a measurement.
{"formula": "Cs2MnRhH6", "space_group": "P-3m1", "property": "plasma frequency and Fermi velocity", "method": {"name": "r²SCAN", "program": "The DFT code and BoltzTraP2 26.3.1", "known_error": "In our tests on 28 metals, its plasma frequencies missed the measured ones by 13% in the median and were mostly too high, most of all in the magnets Fe and FeSn, at 1.7 and 2.6 times the measured."}, "notes": ["BoltzTraP2 interpolated the bands from 1166 irreducible k-points. The sums over the Fermi surface are at 300 K, without spin–orbit coupling, averaged over magnetic domains. The plasma frequency is Drude's, unscreened. All electrons are taken to have one mean free path λ, which isn't calculated. Correlations that make electrons heavier are left out.", "These are the figures of the magnetic order that is given, and can change much with that order.", "The remaining notes are on the crystal's structure and ground state.", "r²SCAN can give a metal moments that are too large, or that the real one lacks, and can choose the wrong order."], "caution": "Some of these results are doubtful; see the notes after them.", "structure": {"cell": {"a": 6.431, "c": 5.075}, "sites": [["Cs", "2d", "1/3", "2/3", 0.2758], ["Mn", "1a", 0, 0, 0], ["Rh", "1b", 0, 0, 0.5], ["H", "6i", 0.1209, 0.8791, 0.7155]], "relaxed_in": "r²SCAN", "starting_structure": "a calculated one, made by putting other elements into a structure from the Materials Project or the Crystallography Open Database and relaxing it with the learned potential PET-OMat"}, "values": {"plasma_frequency_eV": 0.59, "rms_fermi_velocity_1e5_m_per_s": 1.28, "resistivity_times_mean_free_path_1e-16_ohm_m2": 209, "lowest_plasma_frequency_eV": 0.46, "highest_plasma_frequency_eV": 0.79, "resistivity_times_mean_free_path_along_best_axis_1e-16_ohm_m2": 137, "resistivity_times_mean_free_path_along_worst_axis_1e-16_ohm_m2": 284, "spin_polarisation_of_current_percent": 87}, "ground_state": {"method": "r²SCAN", "program": "dft", "energy_above_hull_meV_per_atom": 45, "magnetic_order": "ferrimagnetic"}, "notes_on_the_results": {"notes": ["The plasma frequency is 0.46 eV in the ab plane and 0.79 along c, with a root mean square of 0.59.", "The resistivity times λ is 284 × 10⁻¹⁶ Ω m² in the ab plane and 137 along c, with a harmonic mean of 209.", "The mean plasma frequency is 0.57 eV for the majority spin and 0.15 eV for the minority spin, which add in squares. In these sums the two spins have 0.11 and 0.04 states per eV and atom, with root-mean-square velocities of 1.43 and 0.64 × 10⁵ m/s. With one relaxation time, the current's spin polarisation is 87%, in favour of the majority spin.", "In this method it has few carriers, whose number rests on a slight overlap of the bands, so these figures are only rough.", "The remaining notes are on the crystal's structure and ground state.", "In its magnetic order, a distortion strains the crystal by up to 0.4% and shifts atoms by up to 0.04 Å, which is averaged out in the structure that is given."]}, "run_times": {"this_property": ["r²SCAN single point with band energies, 7 runs (20 atoms, 288 k-points, spin-polarised): from 35 s (bands at 428 k-points) to 98 s (bands at 1,166 k-points) on 16 vCPUs, summing to 6.5 min.", "BoltzTraP2, band interpolation and Boltzmann transport, 4 runs (20 atoms, 10 bands): from 3 s (163 irreducible k-points) to 10 s (1,166 irreducible k-points) on 4 vCPUs (AMD EPYC), summing to 22 s.", "Together these used 1.8 vCPU-hours."]}}